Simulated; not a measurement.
{"formula": "SrAgIn2", "space_group": "R3m", "property": "orbital make-up of the electronic states", "method": {"name": "r²SCAN, with Löwdin's projections of the states", "program": "our DFT code", "known_error": "In our tests on 61 crystals, our DFT code and VASP agreed within 0.05 eV on a centre and 1 point on a share nine times in ten, but another choice of orbitals often changes a share by 10 to 60% of itself, and typically moves a centre by 0.1 eV, or by 0.3 for an early metal's d and 0.7 for a metal's p."}, "notes": ["Our DFT code projects the states on free atoms' orbitals, made orthogonal by Löwdin's method, and our own script averages over energy, so counts and shares are approximate.", "A shell's centre is the mean energy of the middle 80% of its filled states, over all its element's atoms, and its marks are the means around their 10% and 90% points. Its count includes its share of the bonds, so a formally empty shell has one too.", "Energies are from the Fermi level, and states are counted down to −12 eV, or −17 for In 5s and In 5p. A shell may have gaps between its marks, so its centre is a mean and needn't be a level. Weight in a distant band can pull a mark far out, and the centre too.", "Densities of states are of both spins, and are converged to about 5%, except beside narrow peaks and in dips. Those at the Fermi level are averaged over about 0.1 eV, so beside a steep edge they take in its tail.", "The rest of the states lies in shells that aren't named, such as most elements' outer s, or in no orbital, as between the atoms. Most metals' empty p shells aren't projected on, so their neighbours' counts and shares take in part of that weight.", "The empty d shell of Sr is projected on for the shares, and not for the counts.", "The d shell of Sr is wide enough to take in part of the neighbours' states, so its weight at the Fermi level can be too high.", "These states are calculated without spin–orbit coupling, which would split In 5p."], "caution": "The crystal's structure or ground state is in some doubt; see the notes after the results.", "structure": {"cell": {"a": 4.754, "c": 17.628}, "sites": [["Sr", "3a", 0, 0, 0], ["Ag", "3a", 0, 0, 0.19], ["In", "3a", 0, 0, 0.5432], ["In", "3a", 0, 0, 0.7891]], "relaxed_in": "r²SCAN", "starting_structure": "a calculated one from the Alexandria database"}, "values": {"filled_shells": {"Ag 4d": {"electrons_per_atom": 9.8, "centre_eV": -5.25, "lower_mark_eV": -5.9, "upper_mark_eV": -4.6}, "In 5s": {"electrons_per_atom": 1.4, "centre_eV": -5.29, "lower_mark_eV": -7.8, "upper_mark_eV": -1.5}, "In 5p": {"electrons_per_atom": 2.5, "centre_eV": -2.25, "lower_mark_eV": -6.1, "upper_mark_eV": -0.4}}, "states_at_the_fermi_level_per_eV_per_atom": 0.35, "mean_states_per_eV_per_atom_in_ranges_from_the_fermi_level": {"−1.5 to 0 eV": 0.51, "−0.3 to 0 eV": 0.44, "0 to 0.3 eV": 0.3, "0 to 1.5 eV": 0.41}, "shares_at_the_fermi_level_percent": {"In 5p": 56, "Sr 4d": 27, "In 5s": 8, "Ag 4d": 3, "the rest": 7}, "states_at_the_fermi_level_per_eV_per_atom_of_its_element": {"Sr 4d": 0.38, "Ag 4d": 0.044, "In 5s": 0.054, "In 5p": 0.39}}, "ground_state": {"method": "r²SCAN", "program": "our DFT code", "energy_above_hull_meV_per_atom": 93, "magnetic_order": "none"}, "notes_on_the_results": {"notes": ["Within 1.5 eV of the Fermi level the density of states, per eV and atom and averaged over about 0.1 eV, is highest (0.66) at −1.15 eV. It stays above half of that from −1.63 to +0.08 eV, which reaches beyond those 1.5 eV. Within 1.5 eV of the Fermi level it is lowest (0.25) at +0.35 eV.", "The remaining notes are on the crystal's structure and ground state.", "Another structure of this formula, one from OQMD in space group Cmcm, lies 70 meV per atom below the crystal."]}, "run_times": {"this_property": ["Our DFT code, r²SCAN single point with density of states, 2 runs (4 atoms, 9×9×9 k-mesh, 16×16×16 k-mesh for the density of states): 98 s to 2.2 min each on 4 vCPUs (Intel Xeon).", "Of these, the runs added for the analysis of the shells (methods run: r²SCAN) used 6.5 vCPU-minutes.", "Of these, the runs added for the analysis of the Fermi level (methods run: r²SCAN) used 8.8 vCPU-minutes.", "A calculation may also rest on runs that weren't added for it."]}}